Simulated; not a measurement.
{"formula": "CsMnInBr4", "space_group": "P2_1/m", "property": "effective masses", "method": {"name": "r²SCAN+U+rVV10 without spin–orbit coupling or phonons, as the bare bands' conductivity masses, averaged over each edge's carriers at 300 K", "program": "The DFT code and BoltzTraP2 26.3.1", "known_error": "We have no test on magnets, whose masses depend strongly on the functional and the U."}, "notes": ["A carrier's mass is the harmonic mean over directions.", "The distance to the next band is the least at one k-point, among the states within 0.1 eV of the edge.", "Spin–orbit coupling on its heavy atoms can change the masses markedly.", "The moments are held in their order, which a real crystal may have lost at 300 K. Another order, even of nearly the same energy, can halve or double a heavy mass.", "These masses can depend strongly on the U, and with the same U two codes differed by a quarter in one of our tests. Real carriers in such a crystal may hop as small polarons, which are left out.", "Coordinates of k are in the reciprocal axes of the conventional cell.", "The remaining notes are on the crystal's structure and ground state.", "In our tests on five chlorides and bromides, the gap in r²SCAN with a U was up to 1.5 eV too narrow.", "r²SCAN+U+rVV10 can choose the wrong magnetic order, or give one to a crystal that really has none."], "caution": "The crystal's structure or ground state is in some doubt; see the notes after the results.", "structure": {"cell": {"a": 6.508, "b": 7.603, "c": 10.812, "beta": 115}, "sites": [["Cs", "2e", 0.1828, 0.25, 0.4146], ["Mn", "2e", 0.6861, 0.25, 0.7984], ["In", "2e", 0.3514, 0.25, 1.0055], ["Br", "2e", 0.8685, 0.25, 0.6386], ["Br", "2e", 0.9092, 0.25, 0.0535], ["Br", "4f", 0.5643, 0.0166, 0.2638]], "relaxed_in": "r²SCAN+U+rVV10 (U = 1.7 eV on Mn)", "starting_structure": "a calculated one from the Alexandria database"}, "values": {"electron_mass_mₑ": 0.91, "electron_masses_by_direction_mₑ": {"along a": 0.52, "along b": 0.76, "normal to the ab plane": 14}, "electron_density_of_states_mass_mₑ": 2.1, "effective_density_of_conduction_states_at_300_K_per_cm3": 7.6e+19, "conduction_bottom_at": "near k = (0.5, 0.26, −0.03)", "distance_to_the_next_conduction_band_of_its_spin_eV": 0.18, "hole_mass_mₑ": 1.1, "hole_masses_by_direction_mₑ": {"at 2° from a": 0.45, "at 2° from the normal to the ab plane": 2.1, "along b": 7.8}, "hole_density_of_states_mass_mₑ": 1.9, "effective_density_of_valence_states_at_300_K_per_cm3": 6.8e+19, "valence_top_at": "zone-boundary point k = (0.5, 0, 0)", "distance_to_the_next_valence_band_of_its_spin_eV": 0.04}, "ground_state": {"method": "r²SCAN+U+rVV10", "program": "dft", "energy_above_hull_meV_per_atom": 57, "magnetic_order": "antiferromagnetic"}, "notes_on_the_results": {"notes": ["The remaining notes are on the crystal's structure and ground state.", "The crystal's relaxation moved far from the starting structure."]}, "run_times": {"this_property": ["r²SCAN+U+rVV10 single point with band energies, 7 runs (14 atoms, 90 k-points, spin-polarised): from 24 s (bands at 44 k-points) to 3.0 min (bands at 320 k-points) on 16 vCPUs, summing to 9.8 min.", "BoltzTraP2, band interpolation and Boltzmann transport (14 atoms, 10 bands, 523 irreducible k-points): 25 s on 4 vCPUs (AMD EPYC).", "Together these used 2.7 vCPU-hours."]}}